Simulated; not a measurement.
{"formula": "Cu3Al", "space_group": "Pmmn", "property": "lattice thermal conductivity", "of": {"temperature_K": 300}, "method": {"name": "the phonons' Boltzmann equation with three-phonon, four-phonon and isotope scattering but none by electrons, and wave-like tunnelling between branches, on forces from r²SCAN", "program": "The DFT code, phono3py 4.13 and FourPhonon 1.3, with our own scripts for the force constants", "known_error": "In our test on six metals, against the lattice's part in published calculations that have the electrons' scattering, three came within 15% and three were about 2 to 4 times too high, and four carbides and nitrides that we checked for their high values were 4 to 9 times too high."}, "notes": ["The conductivity is a mean over directions, for the perfect lattice as it is at 0 K, whether or not that survives to this temperature.", "The force constants were fitted to the forces in 140 randomly displaced supercells, without the long-range forces of Born charges, which need a gap.", "In r²SCAN the crystal has no gap, or one of under 0.1 eV. Heat that electrons carry, which is most of a good metal's, is left out, and so is their scattering of phonons. In our test, InAs, InSb and black phosphorus, whose calculated gaps are under 0.1 eV, came within 13% of their measured conductivities. Cu, TiC and θ-TaN came within 15% of the lattice's part in published calculations that have that scattering, but W was 4 times as high. Al was about 2 to 3.5 times as high as published even without it.", "The strongest bonds set the cubic forces' share, which says little of a loosely held atom.", "The carriers' medians are weighted by the heat that each mode carries, and that of the free path needn't be the product of the other two. These medians follow whichever modes still carry the heat, so more scattering can raise them.", "Branches are counted from the lowest at each wavevector.", "The phonons' mesh has 1,287 wavevectors, and a listed mode's share of the heat is that of all its equivalent wavevectors together. The modes nearest Γ also stand for the longer waves that the mesh misses, so their shares, and those of the lowest frequencies, depend on the mesh.", "Tunnelling between branches is in the conductivity, and is left out of the shares of the heat and of the medians. Tunnelling isn't calculated again for any figure in grains, with one isotope or without four-phonon scattering.", "The grains' walls are taken to scatter every phonon.", "The heat capacity and the diffusivity too are the vibrations' alone.", "The supercells' electrons are smeared by 0.2 eV, which weakens any anomaly that comes from the Fermi surface.", "Wavevectors q are in the reciprocal axes of the conventional cell."], "values": {"conductivity_W_per_m_K": 7.0, "conductivity_by_axis_W_per_m_K": {"a": 7.1, "b": 7.4, "c": 6.4}, "isotopically_pure_conductivity_W_per_m_K": 7.1, "conductivity_in_100_nm_grains_W_per_m_K": 5.3, "lattice_thermal_diffusivity_mm2_per_s": 2.2, "isochoric_heat_capacity_MJ_per_m3_K": 3.18, "heat_carriers": {"median_free_path_nm": 18, "median_speed_km_per_s": 2.6, "median_lifetime_ps": 6.5, "percent_of_heat_capacity_that_carries_half_the_heat": 2.0}, "frequency_below_which_heat_is_carried_cm-1": {"50%": 86, "90%": 144}, "percent_of_heat_by_frequency_cm-1": {"0 to 40": 13, "40 to 60": 14, "60 to 80": 16, "80 to 100": 20, "100 to 120": 17, "120 to 140": 7, "140 to 160": 4, "160 to 180": 3, "over 180": 5}, "percent_of_heat_by_branch": {"1": 22, "2": 24, "3": 34, "4": 5, "5": 3, "6": 2, "7 to 24": 11}, "modes_that_carry_the_most_heat": [{"branch": 3, "at": "q = (1/13, 1/9, 1/11)", "equivalent_wavevectors": 8, "frequency_cm-1": 63, "speed_km_per_s": 5.2, "lifetime_ps": 18, "percent_of_heat": 2.7}, {"branch": 3, "at": "q = (1/13, 0, 0)", "equivalent_wavevectors": 2, "frequency_cm-1": 37, "speed_km_per_s": 6.0, "lifetime_ps": 39, "percent_of_heat": 2.3}, {"branch": 3, "at": "q = (1/13, 1/9, 0)", "equivalent_wavevectors": 4, "frequency_cm-1": 52, "speed_km_per_s": 5.3, "lifetime_ps": 23, "percent_of_heat": 2.1}, {"branch": 3, "at": "q = (1/13, 0, 1/11)", "equivalent_wavevectors": 4, "frequency_cm-1": 51, "speed_km_per_s": 5.4, "lifetime_ps": 22, "percent_of_heat": 1.9}, {"branch": 3, "at": "q = (0, 1/9, 0)", "equivalent_wavevectors": 2, "frequency_cm-1": 42, "speed_km_per_s": 5.7, "lifetime_ps": 28, "percent_of_heat": 1.9}, {"branch": 3, "at": "q = (0, 0, 1/11)", "equivalent_wavevectors": 2, "frequency_cm-1": 38, "speed_km_per_s": 5.5, "lifetime_ps": 32, "percent_of_heat": 1.8}, {"branch": 3, "at": "q = (0, 1/9, 1/11)", "equivalent_wavevectors": 4, "frequency_cm-1": 55, "speed_km_per_s": 5.4, "lifetime_ps": 18, "percent_of_heat": 1.7}, {"branch": 3, "at": "q = (2/13, 1/9, 1/11)", "equivalent_wavevectors": 8, "frequency_cm-1": 86, "speed_km_per_s": 4.9, "lifetime_ps": 11, "percent_of_heat": 1.3}], "heat_capacity_weighted_anharmonic_linewidth_percent_of_frequency": 1.7, "cubic_forces_at_classical_thermal_displacements_percent_of_harmonic": 19, "four_phonon_percent_of_heat_carrying_phonons_scattering": 9, "tunnelling_percent_of_conductivity": 3}, "structure": {"origin_choice": 2, "cell": {"a": 4.191, "b": 5.131, "c": 4.48}, "sites": [["Cu", "2a", 0.25, 0.25, 0.1666], ["Cu", "4e", 0.25, 0.0009, 0.6633], ["Al", "2b", 0.25, 0.75, 0.1639]], "relaxed_in": "r²SCAN", "starting_structure": "a calculated one from the Materials Project"}, "ground_state": {"method": "r²SCAN", "program": "dft", "energy_above_hull_meV_per_atom": 0, "magnetic_order": "none"}, "notes_on_the_results": {"notes": ["The conductivity would be 11% higher without four-phonon scattering, and 1% lower in the relaxation-time approximation.", "Our own correction for the longest sound waves, which phono3py's mesh samples poorly, gives 8% of the conductivity.", "A separate calculation of its harmonic spectrum, by frozen waves, found no imaginary mode at its own wavevectors."]}, "run_times": {"this_property": ["Drawing of randomly displaced supercells: 1 s on 4 vCPUs (AMD EPYC).", "r²SCAN single point, 144 runs: from 12 s (24 atoms, 48 k-points) to 2.5 min (40 atoms, 112 k-points) on 16 vCPUs, summing to 1.8 h.", "phono3py and FourPhonon, phonon Boltzmann transport with three-phonon scattering and randomly sampled four-phonon processes, after a fit of force constants to given forces (8 atoms, 1,287 three-phonon q-points): 3.1 min on 16 vCPUs (Intel Xeon).", "Together these used 29 vCPU-hours."]}}